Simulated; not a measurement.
{"formula": "V2Rh3Ir3", "space_group": "P-6m2", "property": "Mössbauer parameters", "of": {"nucleus": "193Ir"}, "method": {"name": "r²SCAN", "program": "dft", "known_error": "These runs use's own PAW data, which differ from the ground state's."}, "notes": ["Spin–orbit coupling is left out, which can move the gradients at and beside Ir. In our tests it moved some heavy elements' by next to nothing, and Bi's in Bi₂Se₃ by over half."], "structure": {"cell": {"a": 5.4, "c": 4.306}, "sites": [["V", "1a", 0, 0, 0], ["V", "1d", "1/3", "2/3", 0.5], ["Rh", "3j", 0.4988, 0.5012, 0], ["Ir", "3k", 0.8335, 0.1665, 0.5]], "relaxed_in": "r²SCAN", "starting_structure": "a calculated one from the Open Quantum Materials Database"}, "values": {"sites": {"Ir": {"isomer_shift_mm_per_s": 0.95, "quadrupole_splitting_mm_per_s": 1.0, "Vzz_1e21_V_per_m2": 6.47, "asymmetry": 0.05, "Vzz_axis": "at right angles to c (towards a neighbouring V)"}}}, "ground_state": {"method": "r²SCAN", "program": "dft", "energy_above_hull_meV_per_atom": 0, "magnetic_order": "none"}, "notes_on_the_results": {"notes": ["The parameters are for atoms at rest. Velocities are for the γ ray of 73 keV. The splitting has the sign of eQVzz, for the ground level's tabulated quadrupole moment Q of +751 mb (Stone, IAEA, INDC(NDS)-0833, 2021).", "By Löwdin's projections in the DFT code, Ir's d orbitals hold 7.88 electrons, and dxy + dx²−y² − (dxz + dyz)/2 − dz² is 0.00, with z along the axis of Vzz. These counts move charge from anions to cations, so they compare only between sites with like neighbours, and to about 0.03 electron. A positive imbalance makes Vzz more positive, but uneven p orbitals, which aren't counted, often outweigh it.", "The isomer shift is against Ir metal, from the density at the nucleus by a straight line that is fitted to the measured shifts of 7 sites. So few sites make the known error itself unsure, and five of them are complex ions, which we calculated in salts of our own choice."]}, "run_times": {"this_property": ["r²SCAN single point with electric field gradients (8 atoms, 4,275 k-points): 2.1 min on 4 vCPUs (Intel Xeon).", "r²SCAN single point with electric field gradients on a coarser k-mesh as a check (8 atoms, 2,160 k-points): 35 s on 4 vCPUs (Intel Xeon).", "r²SCAN single point (8 atoms, 972 k-points): 48 s on 4 vCPUs (Intel Xeon).", "Together these used 14 vCPU-minutes."]}}